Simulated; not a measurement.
{"formula": "La2Hf2O7", "space_group": "Fd-3m", "property": "the optical frequencies, with the atoms that move in each", "method": {"name": "lattice dynamics at Γ, starting from the crystal as relaxed in MS2", "program": "VASP 6.6.1", "run_in": "MS2", "as_run": ["VASP calculated the vibrations at Γ from displacements in MS2, for the relaxed crystal."], "in_general": "The harmonic frequencies at the zone centre of the primitive cell are calculated in the ground state's own method and magnetic order, for a metal or an insulator. They leave out the longitudinal shift, anharmonicity and the rest of the zone, so they can't show that a crystal is stable. Against 15 or more crystals' measurements, r²SCAN's and HSE06's highest frequency was typically 2 or 3% off, more if soft. Our DFT code gives the force constants, or VASP the forces on displaced atoms, from which our own scripts take them. The scripts impose the crystal's symmetry and the acoustic sum rule, and find the modes."}, "notes": ["VASP calculated the vibrations at Γ from displacements in MS2, for the relaxed crystal."], "values": {"lowest_optical_vibration_at_Γ_in_cm⁻¹": 42, "highest_vibration_at_Γ_without_the_longitudinal_shift_in_cm⁻¹": 764}, "structure": {"origin_choice": 2, "cell": {"a": 10.728}, "sites": [["La", "16c", 0, 0, 0], ["Hf", "16d", 0.5, 0.5, 0.5], ["O", "8a", 0.125, 0.125, 0.125], ["O", "48f", 0.4194, 0.125, 0.125]], "relaxed_in": "MS2", "starting_structure": "a calculated one from the Materials Project"}, "notes_on_the_results": {"notes": ["Optical vibrations at Γ in cm⁻¹, each with the element that has the largest share of its kinetic energy: 42 (×3, 98% La), 82 (×3, 48% La), 87 (×2, 66% La), 102 (×3, 96% Hf), 122 (×2, 49% O), 132 (×3, 84% La), 163 (×3, 62% Hf), 205 (95% Hf), 228 (×3, 98% O), 243 (×3, 100% O), 262 (84% La), 273 (×3, 98% O), 290 (×3, 54% O), 301 (×3, 100% O), 316 (×2, 100% O), 320 (×2, 48% O), 348 (×3, 91% O), 355 (86% O), 388 (×3, 100% O), 487 (100% O), 500 (×3, 96% O), 511 (×3, 100% O), 570 (×3, 99% O), 586 (×3, 100% O), 764 (×3, 100% O). In a polar crystal these are the transverse frequencies.", "Each element's frequency in cm⁻¹, if one of its atoms moved in every primitive cell, all in step, with the other atoms held, as a root mean square over sites and directions: La 142, Hf 174 and O 428. The root mean square of all the frequencies at Γ, with the three acoustic ones as zero, is 354 cm⁻¹."]}, "run_times": {"this_calculation": ["VASP, MS2 forces in one displaced cell for Γ phonons, 6 runs (22 atoms, 3×3×3 k-mesh): 6.9 to 14 min each on 16 vCPUs (AMD EPYC), summing to 56 min."]}}